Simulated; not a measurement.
{"formula": "Cs2VIBr5", "space_group": "I4mm", "property": "refractive index and optical absorption", "method": {"name": "r²SCAN+U+rVV10 by independent particles, moved to HSE06's gap, without excitons, local fields, phonons or spin–orbit coupling", "program": "dft", "known_error": "In our test on PbTe, whose gap spin–orbit coupling nearly closes, this method falsely made it a solar cell of 28% efficiency."}, "notes": ["Spin–orbit coupling, which is left out, may change the gap and this spectrum.", "HSE06 can hold up moments and open a false gap in a compound that is really a metal, as many with one d electron or a mixed valence are.", "The onsets share the error of HSE06's gap. In our tests on 44 magnetic insulators of 3d metals, HSE06 missed the measured gap, mostly an edge of absorption, by 0.7 eV on average, and was usually too wide.", "The remaining notes are on the crystal's structure and ground state.", "The ground state's two gaps alone don't show whether spin–orbit coupling has inverted the bands.", "In our tests on five chlorides and bromides, the gap in r²SCAN with a U was up to 1.5 eV too narrow.", "With spin–orbit coupling a gap in r²SCAN+U+rVV10 is usually too narrow, unless the bands are inverted, so it needn't be nearer the real one than the gap without.", "r²SCAN+U+rVV10 can choose the wrong magnetic order, or give one to a crystal that really has none.", "A U can give moments to a compound with one d electron that really has none, as it does the metal SrVO₃, and VO₂, whose ions really pair."], "caution": "Some of these results are doubtful; see the notes after them.", "structure": {"cell": {"a": 7.613, "c": 10.689}, "sites": [["Cs", "4b", 0, 0.5, 0], ["V", "2a", 0, 0, 0.2473], ["I", "2a", 0, 0, 0.5048], ["Br", "2a", 0, 0, 0.0126], ["Br", "8c", 0.2306, 0.2306, 0.2506]], "relaxed_in": "r²SCAN+U+rVV10 (U = 1 eV on V)", "starting_structure": "a calculated one from the Alexandria database"}, "values": {"refractive_index_at_long_wavelengths": 2.16, "electronic_permittivity": 4.68, "refractive_index_at_589_nm": 2.35, "refractive_index_at_589_nm_by_polarisation": {"across c": 2.33, "along c": 2.39}, "birefringence_at_long_wavelengths": 0.041, "birefringence_at_589_nm": 0.354, "abbe_number": null, "onset_of_direct_absorption_at_1_per_μm_eV": 1.41, "onset_above_band_gap_eV": 0.26, "onset_of_direct_absorption_at_10_per_μm_eV": 1.76, "direct_absorption_at_589_nm_per_μm": 6.8, "efficiency_of_an_ideal_solar_cell_0.5_μm_thick_by_direct_absorption_percent": 25.5}, "ground_state": {"method": "r²SCAN+U+rVV10", "program": "dft", "energy_above_hull_meV_per_atom": 69, "magnetic_order": "ferromagnetic", "kind_of_order_is_decided_in_this_method": false}, "notes_on_the_results": {"notes": ["Spin–orbit coupling takes much of r²SCAN+U+rVV10's gap, so this spectrum, which lacks it, may be far from the real one.", "Every transition is moved up by 0.80 eV, which makes the least direct gap 1.32 eV, as in HSE06. The band gap in HSE06 is 1.15 eV, and without phonons nothing is absorbed between the two.", "The transition across r²SCAN+U+rVV10's least direct gap, at Γ, is weak: its Kane energy 2|p|²/m is 0.03 eV, as a mean over polarisations (0.00 across c and 0.10 along c). Several states lie at each end, and the Kane energy is summed over those at one end. The first transition at that point whose mean Kane energy is 1 eV or more lies 2.17 eV higher.", "Some polarisation reaches 1 per μm at 1.35 eV, and at 1.52 eV all of them do, a spread of 0.17 eV. By axis, it is first reached at 1.48 eV across c and 1.35 eV along c.", "Up to 8 eV, the mean ε₂, smoothed by 0.1 eV, has 6 peaks, of which the lowest in energy and the most prominent are 2.1 at 1.8 eV, 2.2 at 2.6 eV, 3.7 at 4.0 eV and 2.1 at 6.1 eV.", "Light of 589 nm lies above the direct gap, so the index there is the real part of a complex one, which we haven't tested and which can change fast with the wavelength. The mean index rises by 0.2131 from 656 to 486 nm, for an Abbe number of 6.4, which doesn't count, since the crystal absorbs at or near those wavelengths.", "Sunlight (AM1.5G) offers 42.3 mA/cm² above the band gap of 1.15 eV, of which a film 500 nm thick on a mirror, with no reflection at its front, absorbs 32.4 by direct transitions. With only the radiative loss of a perfect absorber with that gap, a film's efficiency would be 25.5%. That is as uncertain as the absorption near the edge.", "The shift exceeds the gap that it corrects, so the strength of the absorption near the edge is uncertain. Where that absorption is strong, the index is uncertain too, even at long wavelengths. In a magnet one shift for all transitions is crude, and those within an ion's own shell, which colour many such crystals, are missing. Its magnetic order, with its orbitals, has less symmetry than the given structure, and so adds to any difference between polarisations. Domains, or warmth, would average that part out. If p, d or f levels of I form a band edge, spin–orbit coupling mixes them, which can brighten a weak or forbidden transition, though not one that parity forbids, and can shrink the spread between polarisations.", "The order of its spins splits polarisations that the given structure makes alike, so the spread of the onsets is unsure, and the birefringence may owe something to that order.", "The remaining notes are on the crystal's structure and ground state.", "The magnetic order is undecided, since the lowest states are too close to rank with confidence. The spins lie 7.6 Å or more apart and hardly couple, so they would be paramagnetic at all but the lowest temperatures.", "The gap depends on the order: in r²SCAN+U+rVV10 and on the same k-points, another state, with opposed spins and no net moment, has a gap that is 0.14 eV wider."]}, "run_times": {"this_property": ["HSE06 single point with band energies (9 atoms, 3×3×3 k-mesh, bands at 5 k-points, spin-polarised): 66 s on 16 vCPUs (Intel Xeon).", "r²SCAN+U+rVV10 single point with independent-particle optics (9 atoms, 128 k-points, 101 bands, k·p interpolation between the k-points, spin-polarised): 33 s on 16 vCPUs (AMD EPYC).", "r²SCAN+U+rVV10 single point with independent-particle optics (9 atoms, 128 k-points, 1 k-point for the optics, 21 empty bands, spin-polarised): 52 s on 16 vCPUs (Intel Xeon).", "Together these used 40 vCPU-minutes."]}}